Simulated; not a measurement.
{"formula": "TmVO4", "space_group": "I4_1/amd", "property": "large polarons", "method": {"name": "r²SCAN, by Fröhlich's model and Feynman's solution of it, from the band masses, the Born charges and the vibrations at Γ", "program": "our DFT code", "known_error": "In our tests on six simple semiconductors and halides, the electrons' coupling lay within 20% of the value that follows from measurements in five (listed by Devreese, arXiv:cond-mat/0004497) and was half of it in CuCl (whose measured phonon we took from memory), and holes, edges of d or f bands and compounds of Pb, Bi or Po weren't tested; none of those tests used our PAW files with 4f in the core."}, "notes": ["With 4f held in the core, the band edges are those of the other electrons, and the real crystal may have a 4f level between them.", "Masses are in electron masses, at the polar phonons' energy from each band edge, and α is the Fröhlich coupling. The model leaves out short-range forces, which can trap a carrier whatever its α.", "The remaining notes are on the crystal's structure and ground state.", "Tm is calculated as trivalent, with its 4f electrons held in the core, so their moment and levels are left out. Its PAW file is pslibrary's, regenerated with an added f projector that was set by agreement with VASP.", "Tm's empty 4f level may really lie below the conduction band, and narrow the gap.", "The gap in r²SCAN is usually too narrow, unless a real 4f level lies inside it."], "caution": "Some of these results are doubtful; see the notes after them.", "structure": {"origin_choice": 2, "cell": {"a": 7.026, "c": 6.214}, "sites": [["Tm", "4a", 0, 0.75, 0.125], ["V", "4b", 0, 0.25, 0.375], ["O", "16h", 0, 0.0639, 0.199]], "relaxed_in": "r²SCAN", "starting_structure": "a calculated one from the Materials Project"}, "values": {"electron_frohlich_coupling": 2.73, "electron_polaron_binding_meV": 174, "electron_polaron_mass_m_e": 2.1, "hole_frohlich_coupling": 5.57, "hole_polaron_binding_meV": null, "hole_polaron_mass_m_e": null, "mean_longitudinal_polar_phonon_meV": 62}, "ground_state": {"method": "r²SCAN", "program": "our DFT code", "energy_above_hull_meV_per_atom": 0, "magnetic_order_without_4f_moments": "none"}, "notes_on_the_results": {"notes": ["ε∞ is 4.02 and ε₀ is 11.3, and 1/ε∞ − 1/ε₀, as a mean over directions, is 0.159. The longitudinal polar modes that screen most lie between 35 and 120 meV. One mean stands for them only roughly.", "Electrons, at Γ: the conductivity mass is 1.2, and α uses ⟨√m⟩² = 1.2. Summed over the polar modes, α is 2.73, and with a mean phonon of 62 meV the length √(ħ/2mω) is 7.1 Å. The polaron is bound by 174 meV, and its mass is 2.1.", "Holes, at Γ: the conductivity mass is 4.4, and α uses ⟨√m⟩² = 5.1. Summed over the polar modes, α is 5.57, and with a mean phonon of 62 meV the length √(ħ/2mω) is 3.5 Å. The polaron is bound by 379 meV, and its mass is 57. With the band's anisotropy, the coupling is taken to add to the polaron's mass as α = 6.89 would in a round band. By direction and band, the masses run from about 2.8 to 14 or more, so one mass stands for them only roughly. The polaron's binding and mass count as no value, since so strongly coupled a carrier may well trap itself and hop, which a large polaron's model doesn't describe."]}, "run_times": {"this_property": ["Our DFT code, r²SCAN DFPT Γ-point phonons, permittivity and Born charges with their ground state (12 atoms, 4×4×4 k-mesh): 66 s on 16 vCPUs (AMD EPYC).", "Our DFT code, r²SCAN single point with band energies (12 atoms, 4×4×4 k-mesh, bands at 49 k-points): 17 s on 4 vCPUs (Intel Xeon).", "Together these used 19 vCPU-minutes."]}}